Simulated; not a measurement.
{"formula": "AgMnV2O7", "space_group": "C2", "property": "band gap and magnetic moments under pressure", "method": {"name": "r²SCAN+U (U = 1.7 eV on Mn and 1 eV on V), from cells of slightly less and more volume with the shape and atoms relaxed, at 0 K", "program": "dft", "known_error": "In our tests of r²SCAN on nine mostly stiff crystals without moments, the gap's dE/d ln V was on average 1.0 eV from the measured one and its dE/dP 7 meV per GPa, though a soft crystal's error per GPa can be many times that, and those tests say nothing of a magnet's slopes."}, "notes": ["The remaining notes are on the crystal's structure and ground state.", "In our tests on oxides, the gap in r²SCAN with a U missed measured ones by 0.5 eV on average, and was about as often too wide as too narrow.", "r²SCAN+U can choose the wrong magnetic order, or give one to a crystal that really has none."], "caution": "Some of these results are doubtful; see the notes after them.", "values": {"gap_slope_with_pressure_meV_per_GPa": null, "gap_slope_with_log_volume_eV": null, "least_direct_gap_slope_with_log_volume_eV": null, "log_moment_slope_with_log_volume": 0.22, "hydrostatic_bulk_modulus_GPa": 76.0}, "structure": {"cell": {"a": 7.399, "b": 8.299, "c": 4.862, "beta": 106.3}, "sites": [["Ag", "2a", 0, 0, 0], ["Mn", "2a", 0, 0.3985, 0], ["V", "4c", 0.2032, 0.7388, 0.4173], ["O", "2b", 0, 0.8189, 0.5], ["O", "4c", 0.1216, 0.2264, 0.2638], ["O", "4c", 0.1472, 0.5561, 0.257], ["O", "4c", 0.2299, 0.3659, 0.802]], "relaxed_in": "r²SCAN+U (U = 1.7 eV on Mn and 1 eV on V)", "starting_structure": "a calculated one from the Open Quantum Materials Database"}, "ground_state": {"method": "r²SCAN+U", "program": "dft", "energy_above_hull_meV_per_atom": 10, "band_gap_eV": 0.65, "magnetic_order": "ferromagnetic"}, "notes_on_the_results": {"notes": ["With 2% less and more volume (steps of 0.02 in ln V), and the shape and atoms relaxed, in the same magnetic order, the pressure changes by +1.56 and −1.48 GPa, which is a bulk modulus of 76.0 GPa. Each 1% of volume changes a by 0.25%, b by 0.70% and c by 0.17%, and the angles too.", "The r²SCAN+U gap changes by +25 meV when squeezed and by −40 meV when stretched. Those make no single slope. The squeezed side alone gives a dE/d ln V of −1.23 eV and the stretched side −2.02, and neither counts as a result.", "The least direct gap changes by +52 meV when squeezed and by −40 meV when stretched. Those make no single slope. The squeezed side alone gives a dE/d ln V of −2.60 eV and the stretched side −2.02, and neither counts as a result.", "The integral of the spin density's size, which is 0.40 μB per atom, changes by −0.40% when squeezed and by +0.46% when stretched, so d ln m/d ln V is 0.22. The net moment doesn't change."]}, "run_times": {"this_property": ["r²SCAN+U relaxation in a fixed cell, 9 runs (11 atoms, 288 k-points, spin-polarised): from 14 s (1 step) to 90 s (5 steps) on 16 vCPUs, summing to 6.0 min.", "r²SCAN+U single point with band energies, 3 runs (11 atoms, 288 k-points, spin-polarised): from 12 s (bands at 83 k-points) to 27 s (bands at 76 k-points) on 16 vCPUs, summing to 65 s.", "Together these used 1.9 vCPU-hours."]}}